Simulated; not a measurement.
{"formula": "Cu4OF6", "space_group": "P1", "property": "effective masses", "method": {"name": "r²SCAN without spin–orbit coupling or phonons, as the bare bands' conductivity masses, averaged over each edge's carriers at 300 K", "program": "The DFT code and BoltzTraP2 26.3.1"}, "notes": ["A carrier's mass is the harmonic mean over directions.", "The distance to the next band is the least at one k-point, among the states within 0.1 eV of the edge.", "A density-of-states mass is that of one band with both spins which would hold as many carriers.", "The moments are held in their order, which a real crystal may have lost at 300 K. Another order, even of nearly the same energy, can halve or double a heavy mass.", "Values are capped at 50 mₑ. A heavier mass is only rough, and the interpolation's noise can make it far too light.", "Coordinates of k are in the reciprocal axes of the conventional cell.", "The remaining notes are on the crystal's structure and ground state.", "r²SCAN can choose the wrong magnetic order, or give one to a crystal that really has none."], "caution": "Some of these results are doubtful; see the notes after them.", "values": {"electron_mass_mₑ": 9.6, "electron_masses_by_direction_mₑ": {"along b": 3.8, "at 3° from c": 24, "at 2° from the normal to the bc plane": "over 50"}, "electron_density_of_states_mass_mₑ": 8.4, "effective_density_of_conduction_states_at_300_K_per_cm3": 6.1e+20, "conduction_bottom_at": "near k = (−0.25, 0.01, 0.02)", "distance_to_the_next_conduction_band_of_its_spin_eV": 0.13, "distance_to_the_conduction_bottom_of_the_other_spin_eV": 0.13, "hole_mass_mₑ": 17, "hole_masses_by_direction_mₑ": {"at 9° from the normal to the ac plane": 11, "at 19° from [10−1]": 20, "at 20° from the normal to the bc plane": 30}, "hole_density_of_states_mass_mₑ": 11, "effective_density_of_valence_states_at_300_K_per_cm3": 8.8e+20, "valence_top_at": "Γ", "distance_to_the_next_valence_band_of_its_spin_eV": 0.01, "distance_to_the_valence_top_of_the_other_spin_eV": 0.12}, "structure": {"cell": {"a": 5.395, "b": 6.784, "c": 6.818, "alpha": 90.59, "beta": 94.88, "gamma": 94.71}, "sites": [["Cu", "1a", 0, 0, 0], ["Cu", "1a", 0.0329, 0.0068, 0.4945], ["Cu", "1a", 0.1455, 0.5203, 0.5119], ["Cu", "1a", 0.2096, 0.514, 0.0129], ["Cu", "1a", 0.4998, 0.2643, 0.7381], ["Cu", "1a", 0.5323, 0.7576, 0.7441], ["Cu", "1a", 0.6441, 0.7761, 0.2584], ["Cu", "1a", 0.7122, 0.2758, 0.2537], ["O", "1a", 0.3405, 0.5065, 0.762], ["O", "1a", 0.8442, 0.0241, 0.2426], ["F", "1a", 0.0307, 0.5308, 0.2398], ["F", "1a", 0.1566, 0.984, 0.7608], ["F", "1a", 0.2137, 0.2333, 0.0487], ["F", "1a", 0.3114, 0.2095, 0.4835], ["F", "1a", 0.3413, 0.772, 0.488], ["F", "1a", 0.3564, 0.7908, 0.0621], ["F", "1a", 0.5297, 0.5026, 0.2694], ["F", "1a", 0.6568, 0.024, 0.7206], ["F", "1a", 0.7087, 0.3081, 0.9734], ["F", "1a", 0.8134, 0.7448, 0.9448], ["F", "1a", 0.8413, 0.7509, 0.509], ["F", "1a", 0.8552, 0.325, 0.5303]], "relaxed_in": "r²SCAN", "starting_structure": "a calculated one from the Materials Project"}, "ground_state": {"method": "r²SCAN", "program": "dft", "energy_above_hull_meV_per_atom": 40, "magnetic_order": "ferrimagnetic"}, "notes_on_the_results": {"notes": ["The conduction band comes within 0.02 eV of its bottom at Γ too.", "Electrons, whose edge lies at a point near k = (−0.25, 0.01, 0.02): 3.75 mₑ along b, 23.5 at 3° from c and 340 at 2° from the normal to the bc plane, with a harmonic mean of 9.61. Their band comes within 0.02 eV of that edge at Γ, where the gap counts as direct. Their density-of-states mass, that of one band with both spins which would hold as many carriers as all their valleys do, is 8.43 mₑ. At the edge's own wavevector, the next band of its spin lies 0.33 eV higher. Among the states within 0.1 eV of the edge, that vertical distance falls to about 0.13 eV. The other spin's edge lies about 0.13 eV higher.", "HSE06 puts the conduction bottom at Γ, so the electrons' masses may differ from these.", "HSE06 puts the valence top at zone-boundary point k = (0.5, 0, 0), so the holes' masses may differ from these.", "The gap of these bands, 1.27 eV, is well under HSE06's, 4.12, but HSE06 can overstate the gaps of such compounds, so either may be the nearer.", "The remaining notes are on the crystal's structure and ground state.", "The crystal's relaxation moved far from the starting structure.", "The crystal's structure is within 0.1 Å of space group Cc.", "The crystal's relaxation began in space group P4_2/nmc with 22 atoms in the primitive cell, and didn't keep that symmetry.", "Without a U, the gap in r²SCAN of a compound with moments on an open d shell can be several times too narrow."], "on_the_method": {"known_error": "We have no test on magnets or on bands as narrow as its electrons' and holes', whose masses depend strongly on the functional, and whose real carriers often hop as small polarons."}}, "run_times": {"this_property": ["r²SCAN single point with band energies, 5 runs (22 atoms, 160 k-points, spin-polarised): from 49 s (bands at 2 k-points) to 3.2 min (bands at 320 k-points) on 16 vCPUs (AMD EPYC), summing to 10 min.", "BoltzTraP2, band interpolation and Boltzmann transport (22 atoms, 19 bands, 373 irreducible k-points): 7 s on 4 vCPUs (AMD EPYC).", "Together these used 2.8 vCPU-hours."]}}